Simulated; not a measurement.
{"formula": "V7Ga", "space_group": "I4/mmm", "property": "optical response and colour of a metal", "method": {"name": "r²SCAN", "program": "dft", "known_error": "In our tests on 21 metals, its reflectance near 633 nm missed the measured one by 4 percentage points in the median, but by 19 to 28 in copper, TiN and AuAl₂, and in an earlier test by 38 in VN."}, "notes": ["The spectrum is that of independent particles, without local fields or spin–orbit coupling. The free electrons' damping isn't calculated, but taken as 0.1 eV. The transitions between bands are smeared by 0.1 eV, and their lifetimes, which would smooth peaks and dips, are left out.", "A reflectance is a flat surface's at normal incidence, and the colour is that of its mirror reflection in daylight. They and ε are means over polarisations. The film is free-standing and has that mean ε, and the sunlight is AM1.5G. The sphere is far smaller than the wavelength, and a value for a range is a mean over photon energy. The dip is the lowest clear local minimum from 390 to 750 nm, and its place is only rough.", "These are the figures of the magnetic order that is given, and can change much with that order. The plasma energy and colour can be far off if the moments are false.", "The lowest plasmon is taken as the first energy at which ε₁ rises through zero with an ε₂ under 2, or under 5 if that zero is sharp. The strongest peak of energy loss can lie far higher. Over 8 eV ε₁ often grazes zero, so the plasmon can be many eV wide, and another zero could have counted. Its energy hasn't been tested against measurement.", "The remaining notes are on the crystal's structure and ground state.", "r²SCAN can give a metal moments that are too large, or that the real one lacks, and can choose the wrong order."], "values": {"unscreened_plasma_energy_of_free_electrons_eV": 3.01, "least_unscreened_plasma_energy_over_polarisations_eV": 2.36, "polarisation_of_plasmon_and_onset": "across c", "lowest_plasmon_eV": 20.06, "interband_onset_eV": null, "reflectance_percent": {"450 nm": 49, "550 nm": 51, "633 nm": 56, "650 nm": 57}, "permittivity_at_633_nm": {"ε1": -0.1, "ε2": 23}, "dip_in_reflectance": {"wavelength_nm": 460, "reflectance_percent": 49}, "interband_ε2": {"0.5 eV": 101, "0.75 eV": 48, "1 eV": 47, "1.25 eV": 57, "1.5 eV": 34, "2 eV": 22, "3 eV": 25, "5 eV": 8.1}, "plasmonic_quality_−ε1/ε2_at_633_nm": 0.0, "colour_CIELAB": {"L*": 77, "a*": 2, "b*": 2, "C*": 3}, "sunlight_absorbed_by_an_opaque_piece_percent": 39, "daylight_through_a_10_nm_film_percent": 22, "width_of_hyperbolic_range_eV": 0.0, "absorption_of_a_small_sphere_in_water_um2_per_um3": {"400 to 700 nm": 11, "700 to 1350 nm": 3.7}, "mean_interband_ε2_from_800_to_2500_nm": 54}, "structure": {"cell": {"a": 4.246, "c": 12.129}, "sites": [["V", "2a", 0, 0, 0], ["V", "4e", 0, 0, 0.2471], ["V", "8g", 0, 0.5, 0.1309], ["Ga", "2b", 0, 0, 0.5]], "relaxed_in": "r²SCAN", "starting_structure": "a calculated one from the Alexandria database"}, "ground_state": {"method": "r²SCAN", "program": "dft", "energy_above_hull_meV_per_atom": 40, "magnetic_order": "antiferromagnetic"}, "notes_on_the_results": {"notes": ["The free electrons' plasma energy is 3.01 eV (3.3 across c and 2.4 along c). The plasmon is given for light polarised across c, where the crystal conducts best. That polarisation's ε₁ first rises through zero at 0.78 eV, but with an ε₂ of 43 that is too damped to count as a plasmon. The lowest zero that is sharp, or has little loss, is the plasmon at 20.06 eV.", "Up to 8 eV, the mean ε₂ of the transitions between bands has local peaks of 59 at 1.2 eV and 26 at 3.2 eV. For light polarised across c, the ε₂ of the transitions between bands is already over 1 at 0.3 eV, the lowest energy that is looked at, so no onset is given. A clear window, in which it stays under 1 just above the plasmon, is looked for only where the plasmon lies under 5 eV.", "At 633 nm, by axis, ε is 0.37 + 24i across c and −1.0 + 19i along c. Depending on the polarisation, it reflects 56% across c and 54% along c, a contrast of 2 points.", "The absorption of a small sphere of it in water has no strong, clear peak between 0.5 and 5 eV, but rises to 50 μm² per μm³ by 5 eV. The sphere's plasmon needs ε₁ near −3.5 and a small ε₂.", "From 0.3 eV, the lowest energy that is looked at, to 0.50 eV, ε₁ is negative for one polarisation and positive for another, and that is the widest of several such stretches. But to count as hyperbolic it has to be larger in size than ε₂ in both, and no such range is 0.05 eV wide. Within that stretch it comes nearest at 0.30 eV, where ε is −30 + 147i across c and 46 + 153i along c.", "The remaining notes are on the crystal's structure and ground state.", "The crystal lies 40 meV per atom above another structure of this formula, one from our own calculations in space group F4_132."]}, "run_times": {"this_property": ["r²SCAN single point with independent-particle optics (8 atoms, 784 k-points, 70 empty bands, spin-polarised): 20 min on 16 vCPUs (AMD EPYC)."]}}